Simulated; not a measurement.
{"formula": "BaSrCa2Zn", "space_group": "P4/mmm", "property": "magnetic ground state among collinear orders", "method": {"name": "r²SCAN", "program": "dft", "known_error": "On metals with no moment on V to Ni or in an f shell in our tests, it told rightly whether a magnet has a net moment or is an antiferromagnet in 4 of 7, gave moments to 7 of 18 that have no magnetic order, and made weak magnets' moments several times too large. Its competing phases and elements may have used any of our builds. Put on one zero, their energies agreed within 0.13 meV per atom in nine of ten, but about one magnetic run in fifty ended in another state."}, "notes": ["The moments are spins alone, and a site's is that within a sphere whose radius is about 0.4 of its atom's shortest bond.", "The polarisation is averaged over about 0.1 eV.", "r²SCAN can give a metal moments that are too large, or that the real one lacks, and can choose the wrong order."], "caution": "Some of these results are doubtful; see the notes after them.", "values": {"magnetic_order": "ferromagnetic", "kind_of_order_is_decided_in_this_method": false, "net_moment_μB_per_formula_unit": 0.28, "magnetisation_T": 0.014, "site_moments_μB": {"Ba": 0.16, "Zn": -0.13}, "spin_polarisation_at_fermi_level_percent": 31, "list_of_orders": [{"order": "parallel spins", "energy_meV_per_magnetic_atom": 0}, {"order": "no moments", "energy_meV_per_magnetic_atom": 54}]}, "structure": {"cell": {"a": 6.021, "c": 6.257}, "sites": [["Ba", "1a", 0, 0, 0], ["Sr", "1c", 0.5, 0.5, 0], ["Ca", "2e", 0, 0.5, 0.5], ["Zn", "1d", 0.5, 0.5, 0.5]], "relaxed_in": "r²SCAN", "starting_structure": "a calculated one from the Alexandria database"}, "ground_state": {"method": "r²SCAN", "program": "dft", "energy_above_hull_meV_per_atom": 69}, "notes_on_the_results": {"notes": ["A rougher run with slight opposed spins ended close enough in energy to parallel spins that those may not be the lowest, so the kind of order isn't decided.", "By their coarse meshes of k-points, the list's energies can be several meV off.", "This is the lowest state found from eight collinear starts. The list's distances and energies, per Zn, are from rougher runs with fewer k-points, on the structure relaxed from parallel spins. With the two compared states relaxed and with the full k-points, the best other state lies 48 meV per Zn higher. One rougher run, whose opposed spins are slight within the atomic spheres, ended 5.9 meV per Zn above parallel spins, and isn't counted among the other states. So parallel spins may lead by less or not at all."]}}